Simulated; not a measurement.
{"formula": "CaBi2F8", "space_group": "C2/m", "property": "effective masses", "method": {"name": "r²SCAN without spin–orbit coupling or phonons, as the bare bands' conductivity masses, averaged over each edge's carriers at 300 K", "program": "The DFT code and BoltzTraP2 26.3.1", "known_error": "Without spin–orbit coupling, masses in compounds of Tl, Pb, Bi, Po or At can be far off, and in our tests on two lead chalcogenides were about four times the measured ones or more."}, "notes": ["A carrier's mass is the harmonic mean over directions.", "The distance to the next band is the least at one k-point, among the states within 0.1 eV of the edge.", "Spin–orbit coupling on its heavy atoms can change the masses markedly.", "Coordinates of k are in the reciprocal axes of the conventional cell.", "The remaining notes are on the crystal's structure and ground state.", "Without spin–orbit coupling, the gap in r²SCAN of a compound of Pb, Bi or Po can be far wider than the real one, as it is in PbTe and Bi₂Te₃.", "With spin–orbit coupling a gap in r²SCAN is usually too narrow, so it needn't be nearer the real one than the gap without."], "structure": {"cell": {"a": 7.057, "b": 10.289, "c": 4.31, "beta": 104.63}, "sites": [["Ca", "2a", 0, 0, 0], ["Bi", "4h", 0, 0.3182, 0.5], ["F", "4g", 0, 0.2293, 0], ["F", "4i", 0.3456, 0, 0.1734], ["F", "8j", 0.1866, 0.1332, 0.583]], "relaxed_in": "r²SCAN", "starting_structure": "a calculated one from the Alexandria database"}, "values": {"electron_mass_mₑ": 1.4, "electron_masses_by_direction_mₑ": {"at 3° from the normal to the ab plane": 0.94, "along b": 1.3, "at 3° from a": 3.2}, "electron_density_of_states_mass_mₑ": 1.5, "effective_density_of_conduction_states_at_300_K_per_cm3": 4.7e+19, "conduction_bottom_at": "zone-boundary point k = (0, 0, 0.5)", "distance_to_the_next_conduction_band_eV": 1.14, "hole_mass_mₑ": 2.2, "hole_masses_by_direction_mₑ": {"at 11° from a": 1.4, "along b": 2.2, "at 11° from the normal to the ab plane": 4.7}, "hole_density_of_states_mass_mₑ": 3.7, "effective_density_of_valence_states_at_300_K_per_cm3": 1.8e+20, "valence_top_at": "near k = (0.42, 0, 0.41)", "distance_to_the_next_valence_band_eV": 0.24}, "ground_state": {"method": "r²SCAN", "program": "dft", "energy_above_hull_meV_per_atom": 73, "magnetic_order": "none"}, "run_times": {"this_property": ["r²SCAN single point with band energies (11 atoms, 80 k-points, bands at 109 k-points): 12 s on 4 vCPUs (AMD EPYC).", "r²SCAN single point with band energies, 4 runs (11 atoms, 80 k-points): from 5 s (bands at 282 k-points) to 12 s (bands at 320 k-points) on 16 vCPUs (AMD EPYC), summing to 32 s.", "BoltzTraP2, band interpolation and Boltzmann transport (11 atoms, 3 bands, 612 irreducible k-points): 7 s on 4 vCPUs (AMD EPYC).", "Together these used 9.8 vCPU-minutes."]}}